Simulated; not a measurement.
{"formula": "K2ICl", "space_group": "R-3m", "property": "spin–orbit splittings at the band edges", "method": {"name": "r²SCAN with spin–orbit coupling", "program": "dft", "known_error": "In our tests on 11 semiconductors with no atom heavier than tellurium, r²SCAN's split-off energies were typically 5% under the measured ones (in Carrier and Wei, arXiv:cond-mat/0403409), while its gaps are usually too narrow, and its spin splittings have had only one test against measurement (Sakano et al., arXiv:1205.3005)."}, "notes": ["The bands, and so the gap, were made self-consistent with spin–orbit coupling, with no atom moved.", "The crystal has an inversion, which with time reversal keeps every level twofold, so no band's spins are split.", "The remaining notes are on the crystal's structure and ground state.", "The gap of a halide in r²SCAN+rVV10 is typically 25 to 35% too narrow, by our tests.", "With spin–orbit coupling a gap in r²SCAN+rVV10 is usually too narrow, so it needn't be nearer the real one than the gap without."], "caution": "Some of these results are doubtful; see the notes after them.", "structure": {"cell": {"a": 4.67, "c": 23.009}, "sites": [["K", "6c", 0, 0, 0.2398], ["I", "3a", 0, 0, 0], ["Cl", "3b", 0, 0, 0.5]], "relaxed_in": "r²SCAN+rVV10", "starting_structure": "a calculated one from the Alexandria database"}, "values": {"r²SCAN_gap_without_the_coupling_eV": 4.46, "r²SCAN_gap_with_the_coupling_eV": 4.15, "valence_top_at": "Γ", "conduction_bottom_at": "Γ", "valence_spin_splitting_meV": 0, "valence_spin_splitting_coefficient_α_eV_Å": 0, "conduction_spin_splitting_meV": 0, "conduction_spin_splitting_coefficient_α_eV_Å": 0}, "ground_state": {"method": "r²SCAN+rVV10", "program": "dft", "energy_above_hull_meV_per_atom": 18, "magnetic_order": "none"}, "notes_on_the_results": {"notes": ["Without the coupling, the valence edge at Γ has three levels within 627 meV. With it, the second pair of levels there lies 383 meV lower than the first, and the third 1.23 eV lower. The closest fit to one threefold level has a split-off energy of 882 meV. That doesn't count as a value, since levels so far apart may be unrelated, and fit by chance.", "Without the coupling, the conduction edge isn't a threefold level that lies clear of the other bands, so it gets no split-off energy."]}, "run_times": {"this_property": ["r²SCAN single point, 2 runs (4 atoms): 6 s (64 k-points) and 7 s (256 k-points) on 4 vCPUs (Intel Xeon).", "r²SCAN single point with band energies, 2 runs (4 atoms, 64 k-points): 4 s (bands at 7 k-points) and 8 s (bands at 48 k-points) on 4 vCPUs (Intel Xeon).", "r²SCAN+SOC single point with band energies (4 atoms, 64 k-points, with a search for the band edges over many further k-points): 4 s on 16 vCPUs (Intel Xeon).", "Together these used 2.7 vCPU-minutes."]}}